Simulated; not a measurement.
{"formula": "MoMnGaC", "space_group": "P6_3mc", "property": "plasma frequency and Fermi velocity", "method": {"name": "r²SCAN", "program": "The DFT code and BoltzTraP2 26.3.1", "known_error": "In our tests on 28 metals, its plasma frequencies missed the measured ones by 13% in the median and were mostly too high, most of all in the magnets Fe and FeSn, at 1.7 and 2.6 times the measured."}, "notes": ["BoltzTraP2 interpolated the bands from 480 irreducible k-points. The sums over the Fermi surface are at 300 K, without spin–orbit coupling. The plasma frequency is Drude's, unscreened. All electrons are taken to have one mean free path λ, which isn't calculated. Correlations that make electrons heavier are left out.", "These are the figures of the magnetic order that is given, and can change much with that order.", "The remaining notes are on the crystal's structure and ground state.", "r²SCAN can give a metal moments that are too large, or that the real one lacks, and can choose the wrong order."], "structure": {"cell": {"a": 2.993, "c": 12.676}, "sites": [["Mo", "2b", "1/3", "2/3", 0], ["Mn", "2b", "1/3", "2/3", 0.3254], ["Ga", "2b", "1/3", "2/3", 0.6673], ["C", "2a", 0, 0, 0.4042]], "relaxed_in": "r²SCAN", "starting_structure": "a calculated one from the Open Quantum Materials Database"}, "values": {"plasma_frequency_eV": 2.97, "rms_fermi_velocity_1e5_m_per_s": 3.07, "resistivity_times_mean_free_path_1e-16_ohm_m2": 19.5, "lowest_plasma_frequency_eV": 2.27, "highest_plasma_frequency_eV": 3.26, "resistivity_times_mean_free_path_along_best_axis_1e-16_ohm_m2": 16.8, "resistivity_times_mean_free_path_along_worst_axis_1e-16_ohm_m2": 28.5, "spin_polarisation_of_current_percent": -58}, "ground_state": {"method": "r²SCAN", "program": "dft", "energy_above_hull_meV_per_atom": 54, "magnetic_order": "ferromagnetic"}, "notes_on_the_results": {"notes": ["The plasma frequency is 3.26 eV in the ab plane and 2.27 along c, with a root mean square of 2.97.", "The resistivity times λ is 16.8 × 10⁻¹⁶ Ω m² in the ab plane and 28.5 along c, with a harmonic mean of 19.5.", "The mean plasma frequency is 1.36 eV for the majority spin and 2.64 eV for the minority spin, which add in squares. In these sums the two spins have 0.09 and 0.35 states per eV and atom, with root-mean-square velocities of 3.13 and 3.06 × 10⁵ m/s. With one relaxation time, the current's spin polarisation is 58%, in favour of the minority spin."]}, "run_times": {"this_property": ["r²SCAN single point with band energies, 5 runs (8 atoms, 1,156 k-points, spin-polarised): from 17 s (bands at 90 k-points) to 40 s (bands at 320 k-points) on 16 vCPUs (Intel Xeon), summing to 2.3 min.", "BoltzTraP2, band interpolation and Boltzmann transport, 3 runs (8 atoms, 11 bands): from 8 s (90 irreducible k-points) to 12 s (480 irreducible k-points) on 4 vCPUs (AMD EPYC), summing to 29 s.", "Together these used 38 vCPU-minutes."]}}